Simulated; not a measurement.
{"material": "amorphous La₅₀Ta₅₀ oxide", "nominal_atomic_percent": {"La": 16.67, "O": 66.67, "Ta": 16.67}, "how_its_cells_were_made": "The learned potential PET-MAD-S 1.6 cooled 6 melts of about 102 atoms (starting temperature 4000 to 4400 K) at 87 to 97 K/ps, with its pressure corrected to DFT's, to 45% of their starting temperature, and then to 300 K in a few ps. VASP, in r²SCAN+rVV10 without spin, then relaxed each glass's atoms and volume at 0 K. Springs kept the hot anions from pairing. So fast a quench leaves more disorder than a real glass has, and the composition may really crystallise or unmix.", "cell": "Number 3 of 6. One cell's values scatter about the glass's.", "atoms_in_the_cell": {"La": 17, "O": 68, "Ta": 17}, "structure": {"method": "A learned potential's quench, last relaxed in r²SCAN+rVV10 by our DFT code.", "cubic_cell_side_angstrom": 11.534, "positions_angstrom": {"La": [[2.28, 9.9, 8.54], [5.49, 8.12, 5.91], [4.15, 2.25, 2.46], [8.88, 3.07, 10.56], [9.08, 8.84, 10.59], [3.09, 6.19, 8.34], [8.7, 5.58, 4.86], [0.36, 9.37, 3.06], [5.39, 5.51, 11.4], [9.04, 9.43, 6.49], [0.39, 0.63, 0.06], [10.75, 1.03, 3.96], [2.55, 2.15, 8.52], [1.99, 3.94, 5.25], [5.56, 4.04, 6.44], [6.85, 0.08, 0.53], [2.71, 6.3, 2.45]], "O": [[5.36, 6.09, 7.55], [8.33, 1.44, 4.63], [9.78, 0.11, 10.51], [3.34, 4.2, 7.01], [6.29, 1.08, 2.88], [7.73, 0.02, 7.3], [8.68, 7.26, 8.97], [8.06, 9.94, 1.54], [3.63, 4.47, 9.92], [0.98, 8.72, 10.3], [7.67, 5.92, 2.71], [10.52, 7.15, 0.12], [2.03, 10.64, 1.09], [3.42, 4.1, 1.08], [6.01, 6.1, 4.9], [0.52, 0.43, 8.95], [10.38, 5.51, 2.95], [4.21, 10.22, 5.22], [10.07, 9.82, 8.51], [10.4, 6.02, 6.42], [1.54, 7.97, 7.3], [4.11, 8.49, 7.9], [8.04, 8.01, 4.95], [3.99, 9.42, 10.37], [7.84, 7.13, 0.34], [4.12, 4.46, 3.83], [9.61, 8.02, 2.59], [3.29, 8.5, 3.32], [3.58, 0.01, 3.18], [7.12, 4.84, 9.84], [5.24, 10.9, 8.47], [1.59, 2.71, 10.68], [7.76, 5.29, 7.07], [11.11, 11.32, 2.16], [2.85, 6.54, 0.08], [1.11, 7.8, 1.6], [1.15, 5.71, 10.04], [4.5, 0.91, 0.5], [7.11, 2.41, 7.15], [6.16, 3.69, 1.97], [4.94, 9.99, 1.3], [9.5, 2.97, 3.05], [0.66, 2.89, 7.08], [9.4, 4.67, 0.74], [5.73, 7.21, 9.84], [11.11, 8.49, 5.31], [4.8, 2.05, 7.99], [10.15, 0.31, 6.52], [10.83, 2.56, 0.64], [0.84, 4.96, 1.09], [1.03, 5.4, 7.18], [2.68, 0.18, 10.16], [8.03, 2.01, 1.1], [1.56, 6.36, 4.68], [6.94, 9.82, 10.31], [2.61, 0.19, 7.04], [6.81, 8.54, 7.71], [9.24, 10.37, 4.16], [9.45, 1.91, 8.42], [0.65, 3.03, 3.25], [6.95, 1.4, 9.97], [3.28, 1.95, 4.9], [1.2, 11.19, 4.6], [10.37, 4.32, 9.1], [5.06, 6.41, 2.03], [6.24, 9.34, 3.68], [6.99, 3.78, 4.31], [9.7, 3.37, 6.12]], "Ta": [[8.22, 9.16, 3.24], [8.72, 1.68, 6.47], [9.13, 6.41, 1.43], [5.85, 5.22, 3.24], [7.17, 6.24, 8.57], [7.57, 2.46, 2.9], [3.54, 10.86, 0.07], [4.49, 9.87, 3.14], [0.51, 7.05, 6.07], [2.91, 0.12, 5.18], [10.96, 3.89, 2.02], [6.27, 0.94, 8.32], [10.29, 0.18, 8.67], [2.17, 4.39, 11.19], [10.93, 4.27, 7.41], [5.58, 9.06, 9.2], [0.91, 7.2, 11.32]]}}, "density": {"method": "The volume that VASP's r²SCAN+rVV10 gave after the learned potential's quench.", "known_error": "It was 4% from the measured density (root mean square) in 45 oxide glasses and dense films.", "g_per_cm3": 7.06}, "thermal_conductivity": {"method": "Calculated by the harmonic theory of Allen and Feldman, in r²SCAN+rVV10 without spin, by our plane-wave PAW DFT code. That relaxed the cell's atoms again at its volume, to 0.003 eV/Å, and found its force constants by perturbation theory, at 500 eV and Γ. They were interpolated to 4×4×4 wavevectors, with the long-ranged forces of the Born charges. A mode's diffusivity sums its couplings to the others by the heat flux, and we gave that sum's delta function a Gaussian's standard deviation of 0.92 meV, which is four spacings of the lower half of the modes. The modes have Bose–Einstein statistics, and the structure is frozen at every temperature. Anharmonicity, the long free paths of sound waves, any electrons' heat and a film's interfaces are left out.", "known_error": "It usually reads low, and it failed its check on films. For about 55 bulk oxide glasses at room temperature, it gave a median 0.8 of the measured value, and 0.65 to 1.1 for eight in ten. About a quarter of those were measured as diffusivities, which we multiplied by our own heat capacities. For 19 oxide and nitride films the median was 0.8 too, but that range was 0.5 to 1.6, and it predicted the changes between one laboratory's films no better than assuming none. In–Zn and In–Ga–Zn oxides read 0.45 to 0.75, and no oxide of Hf or Zr could be checked. Other temperatures are nearly unchecked, and the cold values can be much lower still, as Si₃N₄'s was at 100 K.", "at_300_k_w_per_m_k": 0.654, "along_x_y_and_z_at_300_k_w_per_m_k": [0.633, 0.654, 0.676], "by_temperature_w_per_m_k": {"100 K": 0.365, "150 K": 0.476, "200 K": 0.556, "250 K": 0.613, "300 K": 0.654, "400 K": 0.706, "500 K": 0.735, "600 K": 0.753}}, "dielectric_response": {"method": "Perturbation theory in r²SCAN+rVV10 by our DFT code, on a shifted 2×2×2 mesh, with the ions' part from the harmonic modes at Γ. One soft mode can dominate that part in a cell.", "known_error": "These weren't themselves checked against measurements. In 356 oxide cells both constants were a median 2% above those of a method in VASP, whose static constant erred by about 25% against measured oxides. That one was 1.6 to 1.8 times too high for five of nine films with much La or Zr, and only 0.4 to 0.6 of the four highest measured constants, those of Nb₂O₅, SrTa₂O₆, LaLuO₃ and a bismuth borate.", "electronic_dielectric_constant": 4.1, "static_dielectric_constant": 19.8, "mean_born_charges_e": {"La": 4.34, "O": -2.44, "Ta": 5.4}}, "run_times": ["r²SCAN+rVV10 relaxation, perturbation theory with a field and Allen–Feldman sums in our DFT code (102 atoms): 679 s on 16 vCPUs (AMD EPYC)."]}